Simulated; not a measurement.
{"formula": "ZrFe2SiP", "space_group": "I4mm", "property": "relaxed structure and formation energy", "method": {"name": "r²SCAN", "program": "dft", "known_error": "On magnetic metals in our tests, it missed measured formation enthalpies by 0.08 eV per atom and volumes by 2% on average. Its competing phases and elements may have used any of our builds. Put on one zero, their energies agreed within 0.13 meV per atom in nine of ten, but about one magnetic run in fifty ended in another state."}, "notes": ["A learned potential took the relaxation's first steps, and DFT finished it. No distortion of lower symmetry was looked for, except any that an order of spins or orbitals brings, so the crystal may be unstable against one.", "The hull is built from a list of measured and predicted phases of these elements, in the same method. Most of those were relaxed by a learned potential and then loosely by DFT, which in a few left the potential's cell as it was.", "In our tests the cohesive energies of 22 transition metals missed by 0.4 eV per atom on average, and a compound carries its elements' errors in proportion.", "The states at the Fermi level are averaged over about 0.1 eV.", "Our list of phases has no other structure of this formula, so none was compared.", "r²SCAN puts the magnetic metals Cr, Fe and Co too low in energy beside many of their compounds, so one that has been made can seem unstable, most of all where that element is among its competing phases. In our tests, the formation energies of CoSb, Co₂P, Zr₂Co, HfCo₂, FeGe, FeSi and Cr₃Si lay about 0.1 to 0.2 eV per atom above measured ones, but those of Pt's alloys with Cr or Fe (CrPt₃, FePt, FePt₃ and Fe₃Pt) lay about as far below."], "caution": "Some of these results are doubtful; see the notes after them.", "values": {"formation_energy_eV_per_atom": -0.686, "energy_above_hull_meV_per_atom": 79, "cohesive_energy_eV_per_atom": 5.3, "band_gap_eV": 0.0, "states_at_fermi_level_per_eV_per_atom": 0.49, "unenhanced_sommerfeld_coefficient_mJ_per_K2_per_mol_of_atoms": 1.15, "density_g_per_cm3": 6.62, "volume_Å3_per_atom": 13.15, "magnetic_order": "antiferromagnetic", "kind_of_order_is_decided_in_this_method": true, "net_moment_μB_per_formula_unit": 0.0, "dimensions_of_bonding": 3, "is_polar": true, "nearest_neighbours_Å": {"Fe–P": 2.17, "Fe–Si": 2.23, "Zr–Si": 2.91}, "neighbours": {"Zr": "4 Si at 2.91 Å, 4 P at 2.93 Å, 8 Fe (4 at 2.95 and 4 at 3.01 Å) and 4 Zr at 3.78 Å [1 more P at 3.41 Å]", "Fe": "2 P at 2.17 Å, 2 Si at 2.23 Å, 4 Fe at 2.67 Å and 4 Zr (2 at 2.95 and 2 at 3.01 Å)", "Si": "4 Fe at 2.23 Å, 1 P at 2.35 Å and 4 Zr at 2.91 Å", "P": "4 Fe at 2.17 Å, 1 Si at 2.35 Å and 4 Zr at 2.93 Å"}, "shortest_distances_of_other_pairs_Å": {"Si–Si": 3.78}, "lowest_mixture_of_other_formulas": [{"formula": "Fe3Si", "space_group": "Pm-3n", "share_of_atoms": 0.4, "formation_energy_eV_per_atom": -0.217, "structure_is_from": "our own calculations"}, {"formula": "ZrP", "space_group": "P6_3/mmc", "share_of_atoms": 0.4, "formation_energy_eV_per_atom": -1.557, "structure_is_from": "the Materials Project"}, {"formula": "FeSi", "space_group": "P2_13", "share_of_atoms": 0.2, "formation_energy_eV_per_atom": -0.276, "structure_is_from": "the Materials Project"}], "energy_above_that_mixture_meV_per_atom": 79}, "structure": {"cell": {"a": 3.78, "c": 9.203}, "sites": [["Zr", "2a", 0, 0, 0], ["Fe", "4b", 0, 0.5, 0.2457], ["Si", "2a", 0, 0, 0.3739], ["P", "2a", 0, 0, 0.6293]], "relaxed_in": "r²SCAN", "before_relaxation": {"source": "a calculated one from the Open Quantum Materials Database", "space_group": "I4mm", "cell": {"a": 3.779, "c": 9.253}, "sites": [["Zr", "2a", 0, 0, 0], ["Fe", "4b", 0, 0.5, 0.2456], ["Si", "2a", 0, 0, 0.3752], ["P", "2a", 0, 0, 0.6287]]}}, "notes_on_the_results": {"notes": ["Through its 4 P, Zr shares edges with 4 Zr, and corners with 4 Zr (Zr–P–Zr 132°). That count leaves out Fe and Si.", "The formation energy is relative to ω-Zr (lower in r²SCAN than its usual form), ferromagnetic bcc Fe, diamond Si and black P (measured enthalpies usually start from red P or else from white P, which lies higher).", "The Fe₃Si in the mixture lies 15 meV per atom below a measured form, which is in space group Fm-3m (COD 9015475).", "DFT often gives a metal weak moments that the real one lacks, so this one's may not be real."]}, "run_times": {"relaxation_and_ground_state": ["The learned potential PET-OMat, first guess at the structure, which DFT may not use (5 atoms): 9 s on 4 vCPUs (AMD EPYC).", "r²SCAN single point, 16 runs: from 7 s (5 atoms, 864 k-points, light settings) to 65 s (10 atoms, 648 k-points, spin-polarised) on 4 vCPUs (AMD EPYC), summing to 5.8 min.", "r²SCAN single point, 5 runs (spin-polarised): from 12 s (10 atoms, 432 k-points, light settings) to 40 s (20 atoms, 256 k-points, light settings) on 16 vCPUs (AMD EPYC), summing to 1.9 min.", "r²SCAN relaxation, 2 runs (5 atoms): 14 s (576 k-points, 5 steps) and 27 s (512 k-points, spin-polarised, 7 steps) on 4 vCPUs (AMD EPYC).", "r²SCAN relaxation, 2 runs (10 atoms, spin-polarised): 21 s (256 k-points, 9 steps) and 23 s (294 k-points, 7 steps) on 16 vCPUs (AMD EPYC).", "r²SCAN single point with band energies (10 atoms, 648 k-points, bands at 160 k-points, spin-polarised): 30 s on 16 vCPUs (AMD EPYC).", "Together these used 76 vCPU-minutes."]}}